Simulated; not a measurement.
{"formula": "CeFe4P12", "space_group": "Im-3", "property": "relaxed structure and ground state", "method": {"name": "optB88-vdW", "program": "VASP 6.6.1", "in_general": "The crystal is relaxed with density functional theory in VASP, a plane-wave PAW code, using optB88-vdW, a nonlocal van der Waals functional, with spin. DFT starts from a learned potential's guess (PET-MAD or PET-OMat) where that lies near the starting structure, and from the starting structure too where the guess goes far. A few collinear magnetic orders are tried wherever a moment survives, and the relaxation keeps the starting symmetry unless such an order lowers it. All this is at 0 K, for perfectly ordered crystals, without zero-point energy, spin–orbit coupling or a Hubbard U. VASP gives the energies, forces and stresses, and our own optimiser moves the atoms and the cell, with the stress corrected for the finite cutoff."}, "notes": ["Ce's 4f electrons are in the valence. Functionals often place such levels poorly, and we haven't tested optB88-vdW on them."], "structure": {"cell": {"a": 7.829}, "sites": [["Ce", "2a", 0, 0, 0], ["Fe", "8c", 0.25, 0.25, 0.25], ["P", "24g", 0, 0.1511, 0.3504]], "relaxed_in": "optB88-vdW", "starting_structure": "a calculated one from the Materials Project", "before_relaxation": {"space_group": "Im-3", "cell": {"a": 7.751}, "sites": [["Ce", "2a", 0, 0, 0], ["Fe", "8c", 0.25, 0.25, 0.25], ["P", "24g", 0, 0.1509, 0.3515]]}}, "values": {"volume_Å3_per_atom": 14.11, "density_g_per_cm3": 5.09, "formation_energy_eV_per_atom": -0.658, "band_gap_eV": 0.43, "least_direct_gap_eV": 0.47, "magnetic_order": "none"}, "notes_on_the_results": {"notes": ["Relaxed CeFe₄P₁₂: space group Im-3, 17 atoms in the primitive cell, 14.11 Å³ per atom, 5.09 g/cm³", "Neighbours: Ce has 12 P at 2.99 Å and 8 Fe at 3.39 Å [distorted CeP₁₂ icosahedron]. Fe has 6 P at 2.25 Å and 2 Ce at 3.39 Å [FeP₆ octahedron, angles 83 to 97°]. P has 2 Fe at 2.25 Å, 2 P at 2.34 and 2.37 Å and 1 Ce at 2.99 Å. The shortest Fe–Fe distance is 3.91 Å.", "Formation energy: −0.658 eV per atom, from fcc Ce (space group Fm-3m), ferromagnetic bcc Fe (space group Im-3m) and black P (space group Cmce; measured enthalpies usually start from red P or else from white P, which lies higher).", "Magnetism: no moments. No lower state came from starting with parallel or opposed spins.", "Band gap (optB88-vdW): 0.43 eV, indirect, from Γ to N. The least direct gap is 0.47 eV, at Γ."]}, "run_times": {"this_calculation": ["VASP, optB88-vdW single point, 9 runs: from 2.4 min (17 atoms, 32 k-points, light settings) to 29 min (17 atoms, 5×5×5 k-mesh, spin-polarised, light settings) on 32 vCPUs, summing to 1.8 h.", "The learned potential PET-OMat, finite-difference Hessian to precondition DFT's relaxation (17 atoms): 10 s on 4 vCPUs (Intel Xeon).", "VASP, optB88-vdW relaxation (17 atoms, 4×4×4 k-mesh, 3 steps): 19 min on 32 vCPUs (Intel Xeon).", "VASP, optB88-vdW single point with band energies (17 atoms, 5×5×5 k-mesh, bands at 46 k-points): 6.9 min on 32 vCPUs (AMD EPYC).", "Together these used 72 vCPU-hours."]}}